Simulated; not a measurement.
{"film": "RuAl", "face": "RuAl(110)", "precursor": "Ru(tmm)(CO)3", "co_reactants": ["Al(CH3)2Cl", "H2"], "abbreviations": {"tmm": "trimethylenemethane, C4H6"}, "about": "A calculated cycle of thermal atomic layer deposition (ALD), in growth on one face of the film itself, so it says nothing of nucleation on another material. Its values are calculated, and use a measurement only where they say so. The precursor and the process may never have been tried, and volatility wasn't calculated. * marks an adsorbed species, (g) a gas and (s) a solid. Formulas show which atoms are joined, and no multiple bonds.", "caveat": "In rev-vdW-DF2's tests of this slab with Cl, CO and an adatom, a finer k-mesh than the energies' moved an energy of adsorption by up to 0.007 eV (0.4%), a wider cell (where the site was the same) by 0.01 eV (0.6%), and more held layers by 0.05 eV (2.7%), where the percentages are of those energies' mean size. The clean slab has no moment in rev-vdW-DF2, but r²SCAN+rVV10 has a magnetic state that is 1 meV an atom lower, which isn't used.", "series": ["Thermal ALD on RuAl(110) with Al(CH3)2Cl and then H2, in which the metal's precursor changes", "Thermal ALD on RuAl(110) from Ru(tmm)(CO)3, in which the co-reactant changes", "Thermal ALD from Ru(tmm)(CO)3 and Al(CH3)2Cl and then H2, in which the film or its face changes"], "conditions": "Ru(tmm)(CO)3 at 10 Pa for 2 s, then Al(CH3)2Cl at 100 Pa for 10 s, then H2 at 100 Pa for 10 s, each followed by 5 s in vacuum. Single Al(CH3)2Cl units are in equilibrium with larger molecules, which are taken to land as such units with no barrier.", "method": {"slab": "The slab was cut from the crystal at rev-vdW-DF2's lattice (a = 2.993 Å), and is 6.3 Å thick, with its lowest 50% of atoms held and Al and Ru outermost. In rev-vdW-DF2 its surface energy is 42% above that of the lowest face that was tried, (100), at chemical potentials midway between those of the film's equilibria with its two neighbouring solids.", "dft": "Plane-wave PAW DFT in our DFT code. Each adsorbed fragment and each step was calculated alone on a slab about 11 to 14 Å wide. Learned potentials proposed poses and paths, and rev-vdW-DF2 gave the structures and the adsorbates' harmonic vibrations. r²SCAN+rVV10, optB88-vdW and RPBE are single points on those. optB88-vdW is close kin to rev-vdW-DF2, so their agreement shows little. RPBE has no dispersion, and can leave a molecule unbound on those structures, which acts as a false barrier to its landing, so its kinetics means little for bulky precursors. r²SCAN+rVV10 would make this slab a magnet, so for states with a moment it ran without spin, and rev-vdW-DF2's change with spin was added. ", "network": "The steps were listed by rule: the loss of each ligand, the scissions of small fragments, chosen transfers of H and of ligands, and the ways to volatile products. A step outside that list may be faster. A metal complex or silane that any of our cycles doses is taken only in the pose in which it lands, even where a step makes it on the face. Some have a form that is lower by 0.2 to about 2 eV, so such a step can be far too slow. A larger ligand breaks down only by the one or two routes that a rough search with the learned potential PET-MAD found easiest, and takes H in one order. That choice matters: for one Ru precursor, adding other cycles' carbon fragments cut the growth 7 to 600 times, and the precursor's own deposition thousands of times. The co-reactant by itself runs on all this cycle's steps, which depend on the precursor's ligands, so its own deposit, and whether growth counts as self-limited, can differ greatly between cycles on one face.", "rates": "Harmonic transition-state theory, on the adsorbates' own modes less a saddle's lowest, with those under 50 cm⁻¹ raised to that, and ideal gases with their full entropy. There's no tunnelling, and equivalent paths count once. Diffusion and a molecule's landing in its adsorbed state are assumed to have no barrier. An atom joins or leaves a solid, with no barrier, as a bare adatom. On a flat face a lone one usually lies well above the solid, so the last ligand may leave more easily at a real step or island. A metal atom can also do so with one of the face's O, as at a kink, and in a further run with one halogen. Either can give etching, which may or may not be real. Where DFT's layers of a compound film's own elements, or of Al or Zn, gather into islands, atoms also pass straight between those and the solids, which can speed etching as well as growth, though a step's values are a lone adatom's. Other atoms first have to leave theirs.", "simulation": "Our own mean-field rate equations, with 15 sites a nm² and nothing fitted to measurements, ran from the clean face for up to 100 cycles. Residues can go on building up for thousands, so even a growth that isn't marked as still changing may later fall, or stop. By-products never return, one with a metal, Si or B but no C or H leaves no faster than its vapour pressure in that functional allows (where it isn't also a reactant, and the calculated solids and 100 Pa of O2 can make it up; RPBE's is often many powers of ten above the others', and can give false etching), and the face keeps its structure. In a cycle, residues stay on top and block the face, and a solid that their chemical potentials favour is only noted. The precursor was also run by itself, on the steps that all its cycles on this face share, and once more with its metal's carbides, nitrides, oxides and phosphides free to grow and one atomic layer of the film within reach. Any carbon of its own can also become graphite, with no barrier, in a third such run, and in no other. In those three its own O, and its N except on a nitride, are crowded as its other fragments are. No other solid has a surface of its own, so the model can miss the growth of an oxide that ends a real window. The cycles ended sooner only where they repeated exactly, or were very slow to integrate. Any others are marked as still changing if their deposit varied by over 5% plus 0.005 atoms a nm² in the last 30, unless they swing. A swing's mean can depend on the time steps. The metal and each calculated compound of the film's two elements can grow, with no barrier to nucleation or to mixing, though a bare metal atom reaches a compound only through its pure solid, and one atomic layer of the earlier film can react in each cycle, or in the whole of a reactant's run by itself. Many windows rest on that depth. Bare foreign adatoms that are under 1e-20 a site name no solid, unless the face also holds islands of them, or bare carbon chains. A gas whose solids weren't calculated is assumed to have another halide's vapour pressure: RuCl3 takes RuI3's. In rev-vdW-DF2 at 300 °C, 37 pairs of one metal's like chlorides, bromides and iodides, of which at least one was under 100 Pa, differed by a mean 0.8 powers of ten (6% of the free energy of vaporisation), and Mo's and Rh's fluorides by up to 4.", "crowding": "A fragment's binding weakens as in DFT's layers of it, or of one with the same two or more atoms other than H, and steeply beyond the densest, which a small cell can make too sharp for a large ligand. Any other, and NH3, is raised by the layer's spreading pressure times its van der Waals footprint, and if it's volatile by at most its binding. Any attraction in DFT's layers is left out, unless single atoms gather into islands. A gas with a calculated vapour pressure counts as volatile above 1e-4 Pa, a sharp switch that can itself start or stop the growth. Only this cycle's own layers lend their curves, so another cycle on this face may crowd the same fragment differently. A molecule that may lie on top of the layer takes almost no room, so one that evaporates slowly can pile up past a layer. A metal complex's saddle is raised as its reactants are, and any other by the mean of its two sides. There are no hydrogen bonds between unlike species, so NH3 and H2O are hindered too much. In 5678 of our rev-vdW-DF2 calculations of a fragment or a saddle in a layer of another, made after this rule was chosen, the mean rise was 0.52 eV, and 0.80 eV by this rule, whose mean error was 0.50 eV (77% of the rises' mean size). 40% of those layers were of O, CO, Cl or F, and 75% on pure metals. A full layer can jam, since a step's products need their whole size in it, which can give a false lack of growth. Growth can be very sensitive to those sizes: making one residue 7% smaller cut one cycle's a hundredfold, and giving fragments that differ only in H their own sizes, in place of one, moved some onsets by over 200 K, in several functionals alike. The model also assumes that H crowds only H, that bare metal atoms crowd only each other, that a co-reactant's own O, N, halogen, Si, B, Al or Zn species crowd only each other (but for O beside a halide or oxide precursor), and that all the rest crowd each other. In DFT's layers those groups do crowd each other. The assumption stands in for a real layer's defects and for reactions on top of it, so the groups' amounts can add up to more than a real face holds. One further run has a single group. Where a layer was calculated in two cells, and its lone fragment binds more strongly in the wider one than in the narrower, that gain is left out, as is any smaller repulsion."}, "checks_against_measurements": ["This model missed our pass mark against published processes (70% of each outcome right, and temperatures within 50 K, better than guessing their median and 75% in order). So did an earlier version, whose cases guided its changes. It ran at its own doses, on flat faces, and is fitted to no case, but wasn't built blind to any. Growth counted, self-limited or not, at any temperature that the paper tried, unless one foreign solid stayed favoured. The figures are rev-vdW-DF2's. Its new cases are too few for a pass. Of 6 processes that grew the metal, it grew it in 3, but all of those are just old cases with one more dose. In 6 that grew an oxide or a nitride, it grew no metal, but nothing else either. For 7 precursors, its temperatures of decomposition were a mean 219 K from the published ones (42% of the absolute temperature; +162 K with its sign), or 120 K (23%; +40 K) if their carbon can become graphite, against 85 K for guessing their median. Many of the published ones are only upper bounds, and one is disputed. On the old cases, which are no test of the changes, it grew the metal in 19 of the 24 that did (RPBE in 4, and rev-vdW-DF2 in 2 if every adsorbate crowds every other), and wrongly in 3 of the 11 that didn't. It was off by 78 K (16%; +58 K) in 18 lowest reported temperatures of growth, against 47 K for guessing, and by 267 K (50%; +255 K) in 8 of decomposition, or 126 K (24%; +37 K) with graphite, against 86 K. Temperatures outside 50 to 650 °C count as those ends, and without graphite 9 of the 15 precursors didn't decompose below 650 °C. Most of the processes that grew the metal burn the ligands of Ru, Rh or Ir, and none confirms the model's growth from a chloride, or of a silicide or an aluminide.", "The model also missed our pass mark on published processes for Co, Cu, Ni, Pt, W and four nitrides, with no silicide or aluminide among them. They were listed beforehand, but the model was then changed after runs on closely related cycles, and a few weren't calculated. In rev-vdW-DF2 it grew the metal in 13 of 15 that did (7 if every adsorbate crowds every other, and 4 in RPBE), though two of those were only a Cu precursor's own decomposition. The count stayed at 13 until more of nitrogen's steps were added, which made it 14, but that came after these results had been seen, so the gain is no test. It grew the metal in just 2 of 12 more that had been set aside as poorer tests. It grew a conducting nitride in 2 of 10 that did, and only from 450 °C. Of 28 that gave an oxide, another nitride or nothing, it wrongly grew the conductor in 11 (4 with that crowding), and nothing in 14. With O₂ or O₃ as the only co-reactant, all 12 processes of Co, Cu, Ni and W really gave oxides, but it gave the metal in 7. It was off by a mean 122 K (23% of the absolute temperature; +89 K with its sign) in 11 lowest reported temperatures of growth, most of all on the nitrides, against 79 K for guessing their median. In 11 temperatures of decomposition, many only bounds and none on Cu or Ni, it was off by 264 K (51%; +264 K), or 135 K (26%; +84 K) with graphite, against 66 K. Those figures count as 650 °C the 2 that didn't grow below that, and the 7 that didn't decompose (1 with graphite).", "Against the tabulated enthalpies of 26 whole reactions of 12 precursors (halides, carbonyls and RuO₄), for each molecule of precursor, the mean absolute error was 1.57 eV (47% of the mean size) in rev-vdW-DF2, 1.59 (47%) in r²SCAN+rVV10, 1.94 (57%) in optB88-vdW and 1.76 (52%) in RPBE. Every one was too far uphill in every method, so the methods' spread doesn't show this error. VASP repeated three of them in all but RPBE, and was a further 0.05 to 0.36 eV uphill (2% to 13% of the error). In rev-vdW-DF2, 93 differences between them of over 0.3 eV (5.1 on average) were 15% off, and 95% had the right sign. So rev-vdW-DF2 missed our pass mark (0.5 eV and 15%). For 3 that burn two precursors' ligands, the mean absolute error was 5.53 eV (8.9% of the mean size) in rev-vdW-DF2, 4.46 (7.1%) in r²SCAN+rVV10, 5.67 (9.1%) in optB88-vdW and 4.88 (7.8%) in RPBE. So rev-vdW-DF2 missed our pass mark (the same).", "Against 15 barriers of small molecules on Ru, Rh, Ir and NiAl, derived from measurements (three are those of functionals that match molecular beams, one of them RPBE), the mean absolute error was 0.41 eV (46% of the mean size) in rev-vdW-DF2, 0.50 (55%) in r²SCAN+rVV10, 0.35 (39%) in optB88-vdW and 0.16 (18%) in RPBE. On average rev-vdW-DF2 put the 7 from the gas 0.56 eV (77%) too low, the 5 splittings on the surface 0.29 eV (31%) too low and the 3 recombinations 0.28 eV (22%) too high. In rev-vdW-DF2, 29 differences between them of over 0.2 eV (0.87 on average) were 58% off, and 86% had the right sign. So rev-vdW-DF2 missed our pass mark (0.2 eV and 25%, with differences under 50% off and 85% right in sign). RPBE met it. Trends between faces are barely tested. No measured case had a halogen, a precursor or a large ligand, or was on Mo or a silicide.", "Against 9 binding energies of H, O and small molecules on Ru, Rh and Ir, derived from measurements, the mean absolute error was 0.33 eV (29% of the mean size) in rev-vdW-DF2, 0.49 (43%) in r²SCAN+rVV10, 0.33 (29%) in optB88-vdW and 0.29 (25%) in RPBE. In rev-vdW-DF2, all of them were too strong. RPBE's error is mostly that of NH₃ and two alkanes, which it binds too weakly or not at all. In rev-vdW-DF2, 7 differences between them of over 0.2 eV (0.61 on average) were 25% off, and 100% had the right sign. So rev-vdW-DF2 missed our pass mark (0.2 eV and 25%, with differences under 50% off and 85% right in sign). Trends between faces are barely tested. No measured case had a halogen, a precursor or a large ligand, or was on Mo or a compound."], "this_network": {"fragments": 86, "steps": {"with a saddle": 114, "with no saddle on their lowest proposed path": 5, "with an estimated top": 3, "dropped, since a fragment of theirs falls apart by itself": 2}, "layers": 16}, "how_steps_are_given": "Each functional's list is the reaction energy and the barrier (electronic, in eV), and log10 of the rate constant per second at 200, 300 and 400 °C. All are for the bare face, and count from reactants that lie apart, so crowding changes them. A rate is the constant times each reactant's coverage, and a landing's is for one site at its dose's pressure. The bonds and the prefactor are rev-vdW-DF2's, and the prefactor goes with the electronic barrier at 300 °C. The lists of fastest steps rank only scissions, chosen transfers and desorption, and not additions or most other reverse steps, which may be faster.", "cycle": {"simulation": "rev-vdW-DF2's at 400 °C", "outcome": "self-limited growth", "its last cycle's balance for each Ru atom, to two figures, without traces but with side reactions, which an endless supply of gas can make huge": "Ru(tmm)(CO)3(g) + 1.9 Al(CH3)2Cl(g) + 0.79 H2(g) → 0.86 RuAl(s) + 0.14 Ru(s) + 0.12 Al(CH3)3(g) + 0.9 Al(CH3)Cl2(g) + 0.28 CH3CHCH2(g) + 0.41 CH3CCH(g) + 1.3 C2H4(g) + 0.066 C2H2(g) + 3 CO(g) + 0.5 CH3(g) + 1.3 CH4(g)", "route": "One closed route along that cycle's net flows, for one unit of RuAl. Others run beside it, so its net reaction needn't be the balance.", "net": {"reaction": "Ru(tmm)(CO)3(g) + 2 Al(CH3)2Cl(g) + 5/2 H2(g) → RuAl(s) + Al(CH3)Cl2(g) + 2 C2H4(g) + 3 CO(g) + 3 CH4(g)", "electronic energy, and free energy at 200, 300 and 400 °C with each gas at 1 bar, in eV": {"rev-vdW-DF2": [-0.39, -2.47, -2.93, -3.38], "r²SCAN+rVV10": [-0.49, -2.57, -3.03, -3.48], "optB88-vdW": [-0.35, -2.42, -2.89, -3.34], "RPBE": [-0.98, -3.06, -3.53, -3.98]}, "agreement": "The functionals agree on the sign at 300 °C, where they differ by up to 0.64 eV, or 21% of its mean size.", "by_other_methods": {"about": "Enthalpy at 298 K, partly from measurement. The gases and the solid's free atoms are in each method, in Gaussians, with rev-vdW-DF2's vibrations. The atoms condense by their elements' measured enthalpies of sublimation (CRC Handbook, 2000), and a compound forms from its elements in rev-vdW-DF2. It has no spin–orbit coupling, whose lowering of a heavy atom would put deposition further downhill. No rate or simulation uses it. Against the tabulated enthalpies of 12 reductions of gaseous halides and oxides by H₂, the mean absolute error was 0.46 eV (20% of the mean size) in ωB97M-V, 0.55 (23%) in ωB97M(2) and 0.35 (15%) in CCSD(T). So ωB97M-V missed our pass mark (0.5 eV and 15%). On the 26 reactions by which the slabs' methods were checked, the mean absolute error was 0.72 eV (21% of the mean size) in ωB97M-V, 0.85 (25%) in ωB97M(2) and 0.32 (9.4%) in CCSD(T). On the 3 that burn ligands, the mean absolute error was 1.68 eV (2.7% of the mean size) in ωB97M-V, 1.68 (2.7%) in ωB97M(2) and 0.32 (2.1%) in CCSD(T) (on the 1 that gave a value). No scored case had Rh or Ir.", "enthalpy_at_25_°C_eV": {"CCSD(T)": -1.15, "ωB97M-V": -1.57, "ωB97M(2)": -0.67}}}, "doses": [{"dose": "Ru(tmm)(CO)3", "sum": "Ru(tmm)(CO)3(g) → Ru(s) + 4/3 CCC* + 3 CO(g) + 3 H2(g)", "steps": [{"step": "Ru(tmm)(CO)3(g) → Ru(tmm)(CO)3*", "rev-vdW-DF2": [-3.09, 0.0, 3.7, 3.7, 3.6], "r²SCAN+rVV10": [-3.51, 0.0, 3.7, 3.7, 3.6], "optB88-vdW": [-2.9, 0.0, 3.7, 3.7, 3.6], "RPBE": [-0.92, 0.0, 3.7, 3.7, 3.6]}, {"step": "Ru(tmm)(CO)3* → Ru(tmm)(CO)2* + CO*", "rev-vdW-DF2": [-1.35, 0.0, 13.0, 13.1, 13.1], "r²SCAN+rVV10": [-1.64, 0.0, 13.0, 13.1, 13.1], "optB88-vdW": [-1.25, 0.0, 13.0, 13.1, 13.1], "RPBE": [-1.25, 0.0, 13.0, 13.1, 13.1], "bonds_at_the_saddle": "Ru–C 3.14 Å", "log10_prefactor": 13.1}, {"step": "Ru(tmm)(CO)2* → Ru(tmm)(CO)* + CO*", "rev-vdW-DF2": [-0.28, 0.25, 10.3, 10.8, 11.1], "r²SCAN+rVV10": [-0.11, 9.9, 10.5, 10.8], "optB88-vdW": [-0.38, 0.22, 10.6, 11.0, 11.3], "RPBE": [-0.66, 0.23, 10.5, 11.0, 11.3], "bonds_at_the_saddle": "Ru–C 2.42 Å", "log10_prefactor": 13.0}, {"step": "Ru(tmm)(CO)* → Ru(tmm)* + CO*", "rev-vdW-DF2": [-0.2, 0.25, 9.9, 10.4, 10.7], "r²SCAN+rVV10": [-0.19, 0.21, 10.4, 10.8, 11.0], "optB88-vdW": [-0.2, 0.26, 9.9, 10.3, 10.7], "RPBE": [-0.26, 0.27, 9.7, 10.2, 10.6], "bonds_at_the_saddle": "Ru–C 2.86 Å", "log10_prefactor": 12.6}, {"step": "Ru(tmm)* → Ru(CH2C(CH)CH2)* + H*", "rev-vdW-DF2": [-0.18, 0.28, 11.2, 11.6, 11.8], "r²SCAN+rVV10": [-0.26, 11.1, 11.5, 11.7], "optB88-vdW": [-0.13, 0.33, 10.6, 11.1, 11.4], "RPBE": [-0.13, 0.32, 10.7, 11.2, 11.5], "bonds_at_the_saddle": "C–H 1.62 Å", "log10_prefactor": 14.0}, {"step": "Ru(CH2C(CH)CH2)* → Ru* + CH2C(CH)CH2*", "rev-vdW-DF2": [0.56, 1.03, 1.8, 3.7, 5.1], "r²SCAN+rVV10": [0.56, 1.11, 1.0, 3.1, 4.5], "optB88-vdW": [0.56, 1.02, 1.9, 3.8, 5.2], "RPBE": [0.63, 1.09, 1.1, 3.2, 4.6], "bonds_at_the_saddle": "Ru–C 3.01 Å", "log10_prefactor": 12.8}, {"step": "CH2C(CH)CH2* → CH2C(C)CH2* + H*", "rev-vdW-DF2": [-0.03, 0.58, 7.7, 8.6, 9.3], "r²SCAN+rVV10": [-0.12, 0.63, 7.2, 8.2, 9.0], "optB88-vdW": [0.02, 0.63, 7.2, 8.2, 9.0], "RPBE": [0.0, 0.66, 6.8, 7.9, 8.7], "bonds_at_the_saddle": "C–H 1.61 Å", "log10_prefactor": 13.8}, {"step": "CH2C(C)CH2* → CH2C(C)CH* + H*", "rev-vdW-DF2": [-0.04, 0.67, 7.3, 8.3, 9.0], "r²SCAN+rVV10": [-0.18, 0.65, 7.5, 8.4, 9.1], "optB88-vdW": [0.03, 0.74, 6.4, 7.6, 8.4], "RPBE": [0.02, 0.75, 6.4, 7.5, 8.4], "bonds_at_the_saddle": "C–H 1.60 Å", "log10_prefactor": 14.1}, {"step": "CH2C(C)CH* → CH2CC* + CH*", "rev-vdW-DF2": [-0.52, 0.44, 9.0, 9.8, 10.3], "r²SCAN+rVV10": [-0.57, 0.44, 9.1, 9.8, 10.4], "optB88-vdW": [-0.52, 0.44, 9.0, 9.8, 10.3], "RPBE": [-0.52, 0.48, 8.6, 9.5, 10.1], "bonds_at_the_saddle": "C–C 2.02 Å", "log10_prefactor": 13.7}, {"step": "CH2CC* → CHCC* + H*", "rev-vdW-DF2": [-0.17, 0.47, 9.0, 9.7, 10.1], "r²SCAN+rVV10": [-0.34, 0.41, 9.6, 10.2, 10.6], "optB88-vdW": [-0.1, 0.55, 8.1, 8.9, 9.5], "RPBE": [-0.06, 0.56, 8.0, 8.9, 9.4], "bonds_at_the_saddle": "C–H 1.52 Å", "log10_prefactor": 13.8}, {"step": "CHCC* → CCC* + H*", "rev-vdW-DF2": [0.17, 0.91, 4.9, 6.4, 7.4], "r²SCAN+rVV10": [0.06, 0.89, 5.1, 6.6, 7.6], "optB88-vdW": [0.23, 0.98, 4.1, 5.7, 6.9], "RPBE": [0.24, 0.98, 4.1, 5.8, 6.9], "bonds_at_the_saddle": "C–H 1.55 Å", "log10_prefactor": 14.4}, {"step": "CO* → CO(g)", "times": "3", "rev-vdW-DF2": [2.26, 2.26, -7.7, -3.7, -0.9], "r²SCAN+rVV10": [2.42, 2.42, -9.4, -5.1, -2.1], "optB88-vdW": [2.2, 2.2, -7.1, -3.2, -0.5], "RPBE": [1.9, 1.9, -3.9, -0.5, 1.8], "log10_prefactor": 16.2}, {"step": "CH* → C* + H*", "times": "1/3", "rev-vdW-DF2": [-0.02, 0.95, 4.3, 5.9, 7.0], "r²SCAN+rVV10": [-0.11, 0.96, 4.2, 5.8, 6.9], "optB88-vdW": [0.02, 1.0, 3.8, 5.5, 6.6], "RPBE": [0.03, 1.01, 3.7, 5.4, 6.6], "bonds_at_the_saddle": "C–H 1.61 Å", "log10_prefactor": 14.3}, {"step": "2 CH* → C2H2*", "times": "1/3", "rev-vdW-DF2": [0.08, 1.38, -2.6, 0.0, 1.8], "r²SCAN+rVV10": [0.22, 1.51, -4.0, -1.2, 0.8], "optB88-vdW": [0.03, 1.34, -2.1, 0.4, 2.2], "RPBE": [0.1, 1.41, -2.9, -0.3, 1.6], "bonds_at_the_saddle": "C–C 2.08 Å", "log10_prefactor": 12.1}, {"step": "C2H2* → CHC* + H*", "times": "1/3", "rev-vdW-DF2": [0.31, 1.27, 2.0, 4.1, 5.7], "r²SCAN+rVV10": [0.24, 1.32, 1.4, 3.6, 5.2], "optB88-vdW": [0.33, 1.31, 1.5, 3.7, 5.3], "RPBE": [0.37, 1.26, 2.1, 4.2, 5.7], "bonds_at_the_saddle": "C–H 1.53 Å", "log10_prefactor": 15.3}, {"step": "CHC* → C2* + H*", "times": "1/3", "rev-vdW-DF2": [0.3, 1.2, 2.0, 4.0, 5.5], "r²SCAN+rVV10": [0.21, 1.2, 2.0, 4.0, 5.5], "optB88-vdW": [0.31, 1.24, 1.6, 3.7, 5.2], "RPBE": [0.38, 1.21, 2.0, 4.0, 5.5], "bonds_at_the_saddle": "C–H 1.50 Å", "log10_prefactor": 14.6}, {"step": "C2* + C* → CCC*", "times": "1/3", "rev-vdW-DF2": [0.3, 1.3, -0.9, 1.5, 3.2], "r²SCAN+rVV10": [0.37, 1.39, -1.9, 0.7, 2.5], "optB88-vdW": [0.32, 1.32, -1.2, 1.3, 3.0], "RPBE": [0.2, 1.22, -0.1, 2.1, 3.7], "bonds_at_the_saddle": "C–C 1.98 Å", "log10_prefactor": 12.9}, {"step": "2 H* → H2*, with no saddle by assumption", "times": "3", "note": "Many starts of H2* fell apart as they relaxed on the learned potential PET-MAD, so the simulation lets it split and rejoin with no saddle, beside any path that has one. DFT didn't test that.", "reaction_energy_eV": {"rev-vdW-DF2": 0.52, "r²SCAN+rVV10": 0.66, "optB88-vdW": 0.5, "RPBE": 0.49}}, {"step": "H2* → H2(g)", "times": "3", "rev-vdW-DF2": [0.78, 0.78, 6.4, 7.8, 8.7], "r²SCAN+rVV10": [0.94, 0.94, 4.7, 6.4, 7.5], "optB88-vdW": [0.69, 0.69, 7.4, 8.6, 9.4], "RPBE": [0.56, 0.56, 8.7, 9.7, 10.4], "log10_prefactor": 14.7}, {"step": "Ru* → Ru(s)", "reaction_energy_eV": {"rev-vdW-DF2": -1.53, "r²SCAN+rVV10": -1.58, "optB88-vdW": -1.46, "RPBE": -1.42}}]}, {"dose": "Al(CH3)2Cl", "sum": "1/2 RuAl(s) + 2 Al(CH3)2Cl(g) → 1/2 Ru(s) + Al(CH3)Cl2(g) + 3/2 Al(CH3)2*", "steps": [{"step": "Al(CH3)2Cl(g) → Al(CH3)2Cl*", "times": "2", "rev-vdW-DF2": [-1.94, 0.0, 4.7, 4.9, 4.8], "r²SCAN+rVV10": [-2.24, 0.0, 4.0, 4.8, 4.8], "optB88-vdW": [-1.89, 0.0, 4.5, 4.9, 4.8], "RPBE": [-0.85, 0.0, 4.9, 4.9, 4.8]}, {"step": "Al(CH3)2Cl* → Al(CH3)2* + Cl*", "times": "2", "note": "Its lowest proposed path had no saddle. Any further barrier is the height of a pose on that path over the lowest one.", "rev-vdW-DF2": [-0.09, 0.0, 13.0, 12.9, 12.8], "r²SCAN+rVV10": [-0.1, 0.0, 13.0, 13.1, 13.1], "optB88-vdW": [-0.02, 0.01, 12.5, 12.4, 12.4], "RPBE": [-0.02, 0.15, 11.0, 11.2, 11.4], "log10_prefactor": 12.9}, {"step": "Al(CH3)2* → Al(CH3)* + CH3*", "times": "1/2", "note": "Its lowest proposed path had no saddle. Any further barrier is the height of a pose on that path over the lowest one.", "rev-vdW-DF2": [-0.22, 0.0, 12.2, 12.2, 12.2], "r²SCAN+rVV10": [-0.26, 0.0, 12.2, 12.2, 12.2], "optB88-vdW": [-0.15, 0.0, 12.2, 12.2, 12.2], "RPBE": [-0.13, 0.0, 12.2, 12.2, 12.2], "log10_prefactor": 12.2}, {"step": "Al(CH3)* + Cl* → Al(CH3)Cl*", "times": "1/2", "rev-vdW-DF2": [0.1, 0.18, 10.5, 10.9, 11.1], "r²SCAN+rVV10": [0.11, 0.2, 10.2, 10.6, 10.9], "optB88-vdW": [0.05, 0.14, 10.9, 11.2, 11.4], "RPBE": [-0.01, 0.11, 11.3, 11.5, 11.6], "bonds_at_the_saddle": "Al–Cl 2.59 Å", "log10_prefactor": 12.4}, {"step": "Al(CH3)Cl* + Cl* → Al(CH3)Cl2*", "rev-vdW-DF2": [0.02, 0.14, 10.7, 10.9, 11.1], "r²SCAN+rVV10": [0.03, 0.1, 11.2, 11.3, 11.4], "optB88-vdW": [-0.05, 0.1, 11.2, 11.3, 11.4], "RPBE": [-0.02, 0.22, 9.9, 10.3, 10.6], "bonds_at_the_saddle": "Al–Cl 2.36 Å", "log10_prefactor": 12.2}, {"step": "Al(CH3)Cl2* → Al(CH3)Cl2(g)", "rev-vdW-DF2": [2.13, 2.13, -4.7, -1.0, 1.7], "r²SCAN+rVV10": [2.42, 2.42, -7.8, -3.5, -0.5], "optB88-vdW": [2.11, 2.11, -4.5, -0.8, 1.8], "RPBE": [1.07, 1.07, 6.6, 8.4, 9.6], "log10_prefactor": 17.8}, {"step": "RuAl(s) → Ru(s) + Al*", "times": "1/2", "reaction_energy_eV": {"rev-vdW-DF2": 0.38, "r²SCAN+rVV10": 0.54, "optB88-vdW": 0.37, "RPBE": 0.63}}, {"step": "Al* + Cl* → AlCl*", "times": "1/2", "rev-vdW-DF2": [-0.32, 0.32, 9.6, 10.2, 10.6], "r²SCAN+rVV10": [-0.36, 0.41, 8.7, 9.4, 10.0], "optB88-vdW": [-0.38, 0.27, 10.1, 10.6, 11.0], "RPBE": [-0.73, 0.2, 10.9, 11.2, 11.5], "bonds_at_the_saddle": "Al–Cl 2.44 Å", "log10_prefactor": 13.0}, {"step": "AlCl* + CH3* → Al(CH3)Cl*", "times": "1/2", "rev-vdW-DF2": [0.1, 0.26, 9.5, 10.0, 10.5], "r²SCAN+rVV10": [0.15, 0.28, 9.3, 9.9, 10.3], "optB88-vdW": [0.0, 0.2, 10.2, 10.6, 11.0], "RPBE": [-0.04, 0.17, 10.4, 10.8, 11.1], "bonds_at_the_saddle": "Al–C 2.29 Å", "log10_prefactor": 12.4}]}, {"dose": "H2", "sum": "3/2 Ru(s) + 3/2 Al(CH3)2* + 4/3 CCC* + 11/2 H2(g) → 3/2 RuAl(s) + 2 C2H4(g) + 3 CH4(g)", "steps": [{"step": "Al(CH3)2* → Al(CH3)* + CH3*", "times": "3/2", "values": "as above"}, {"step": "CCC* → C2* + C*", "times": "4/3", "rev-vdW-DF2": [-0.3, 1.0, 2.8, 4.6, 5.9], "r²SCAN+rVV10": [-0.37, 1.02, 2.6, 4.4, 5.7], "optB88-vdW": [-0.32, 1.0, 2.7, 4.6, 5.9], "RPBE": [-0.2, 1.02, 2.6, 4.4, 5.7], "bonds_at_the_saddle": "C–C 1.98 Å", "log10_prefactor": 13.4}, {"step": "H2(g) → H2*", "times": "11/2", "rev-vdW-DF2": [-0.78, 0.0, 5.8, 5.7, 5.7], "r²SCAN+rVV10": [-0.94, 0.0, 5.8, 5.7, 5.7], "optB88-vdW": [-0.69, 0.0, 5.8, 5.7, 5.7], "RPBE": [-0.56, 0.0, 5.8, 5.7, 5.7]}, {"step": "Al(CH3)* → Al* + CH3*", "times": "3/2", "rev-vdW-DF2": [0.32, 0.88, 2.7, 4.2, 5.3], "r²SCAN+rVV10": [0.33, 0.97, 1.7, 3.4, 4.7], "optB88-vdW": [0.43, 0.94, 2.0, 3.7, 4.9], "RPBE": [0.76, 1.21, -0.9, 1.3, 2.9], "bonds_at_the_saddle": "Al–C 2.45 Å", "log10_prefactor": 12.0}, {"step": "H2* → 2 H*", "times": "11/2", "rev-vdW-DF2": [-0.52, 0.02, 13.0, 13.1, 13.1], "r²SCAN+rVV10": [-0.66, 0.01, 13.0, 13.1, 13.1], "optB88-vdW": [-0.5, 0.03, 13.0, 13.1, 13.1], "RPBE": [-0.49, 0.02, 13.0, 13.1, 13.1], "bonds_at_the_saddle": "H–H 1.18 Å", "log10_prefactor": 13.2}, {"step": "Ru(s) + Al* → RuAl(s)", "times": "3/2", "reaction_energy_eV": {"rev-vdW-DF2": -0.38, "r²SCAN+rVV10": -0.54, "optB88-vdW": -0.37, "RPBE": -0.63}}, {"step": "C2* + H* → CHC*", "times": "4/3", "rev-vdW-DF2": [-0.3, 0.9, 4.0, 5.7, 6.9], "r²SCAN+rVV10": [-0.21, 0.99, 3.1, 4.9, 6.2], "optB88-vdW": [-0.31, 0.93, 3.7, 5.5, 6.7], "RPBE": [-0.38, 0.82, 4.9, 6.4, 7.5], "bonds_at_the_saddle": "C–H 1.50 Å", "log10_prefactor": 13.6}, {"step": "CHC* + H* → CH2C*", "times": "2", "rev-vdW-DF2": [0.1, 0.86, 5.0, 6.6, 7.7], "r²SCAN+rVV10": [0.23, 0.99, 3.6, 5.5, 6.8], "optB88-vdW": [0.06, 0.86, 5.0, 6.6, 7.8], "RPBE": [-0.09, 0.69, 6.8, 8.1, 9.0], "bonds_at_the_saddle": "C–H 1.54 Å", "log10_prefactor": 14.2}, {"step": "CH2C* + H* → CH2CH*", "times": "2", "rev-vdW-DF2": [0.37, 0.75, 5.0, 6.4, 7.4], "r²SCAN+rVV10": [0.51, 0.86, 3.8, 5.5, 6.6], "optB88-vdW": [0.31, 0.75, 5.0, 6.4, 7.4], "RPBE": [0.34, 0.74, 5.1, 6.5, 7.5], "bonds_at_the_saddle": "C–H 1.38 Å", "log10_prefactor": 13.0}, {"step": "CH2CH* + H* → C2H4*", "times": "2", "rev-vdW-DF2": [0.19, 0.45, 8.2, 9.1, 9.7], "r²SCAN+rVV10": [0.55, 7.1, 8.2, 8.9], "optB88-vdW": [0.14, 0.45, 8.2, 9.1, 9.7], "RPBE": [0.13, 0.44, 8.3, 9.2, 9.8], "bonds_at_the_saddle": "C–H 1.58 Å", "log10_prefactor": 13.0}, {"step": "C2H4* → C2H4(g)", "times": "2", "rev-vdW-DF2": [1.37, 1.37, 2.3, 4.8, 6.5], "r²SCAN+rVV10": [1.56, 1.56, 0.3, 3.1, 5.1], "optB88-vdW": [1.26, 1.26, 3.5, 5.8, 7.3], "RPBE": [0.63, 0.63, 10.2, 11.3, 12.0], "log10_prefactor": 16.8}, {"step": "CH3* + H* → CH4*", "times": "3", "rev-vdW-DF2": [0.2, 0.79, 5.4, 7.0, 8.2], "r²SCAN+rVV10": [0.37, 0.97, 3.5, 5.5, 6.8], "optB88-vdW": [0.04, 0.73, 6.1, 7.6, 8.7], "RPBE": [-0.13, 0.62, 7.3, 8.6, 9.5], "bonds_at_the_saddle": "C–H 1.55 Å", "log10_prefactor": 14.0}, {"step": "CH4* → CH4(g)", "times": "3", "rev-vdW-DF2": [0.2, 0.2, 11.3, 11.5, 11.6], "r²SCAN+rVV10": [0.25, 0.25, 10.7, 11.0, 11.2], "optB88-vdW": [0.22, 0.22, 11.0, 11.3, 11.4], "RPBE": [-0.13, 0.0, 13.0, 13.1, 13.1], "log10_prefactor": 13.2}, {"step": "C* + H* → CH*", "times": "4/3", "rev-vdW-DF2": [0.02, 0.97, 2.9, 4.8, 6.0], "r²SCAN+rVV10": [0.11, 1.08, 1.9, 3.9, 5.3], "optB88-vdW": [-0.02, 0.98, 2.9, 4.7, 6.0], "RPBE": [-0.03, 0.98, 2.9, 4.7, 6.0], "bonds_at_the_saddle": "C–H 1.61 Å", "log10_prefactor": 13.3}, {"step": "2 CH* → C2H2*", "times": "2/3", "values": "as above"}, {"step": "C2H2* → CHC* + H*", "times": "2/3", "values": "as above"}]}]}, "competing_reactions": {"fastest_steps_of_each_reactant_and_ligand": {"Ru(tmm)(CO)3*": [{"step": "Ru(tmm)(CO)3* → Ru(tmm)(CO)2* + CO*", "values": "as above"}, {"step": "Ru(tmm)(CO)3* → Ru(CO)3* + tmm*", "note": "Its top is the highest of several saddles.", "rev-vdW-DF2": [-1.09, 0.22, 11.1, 11.4, 11.6], "r²SCAN+rVV10": [-1.37, 0.12, 12.3, 12.3, 12.4], "optB88-vdW": [-0.96, 0.28, 10.6, 10.9, 11.2], "RPBE": [-0.86, 0.34, 9.8, 10.3, 10.7], "bonds_at_the_saddle": "Ru–C 2.21 Å", "log10_prefactor": 13.4}, {"step": "Ru(tmm)(CO)3* → Ru(CH2C(CH)CH2)(CO)3* + H*", "rev-vdW-DF2": [-1.48, 10.9, 11.3, 11.5], "r²SCAN+rVV10": [-1.9, 0.23, 11.6, 11.8, 12.0], "optB88-vdW": [-1.26, 0.4, 9.8, 10.3, 10.7], "RPBE": [-0.95, 0.43, 9.4, 10.0, 10.4], "bonds_at_the_saddle": "C–H 1.58 Å", "log10_prefactor": 13.8}, {"step": "Ru(tmm)(CO)3* → Ru(tmm)(CO)3(g)", "rev-vdW-DF2": [3.09, 3.09, -13.8, -8.1, -4.1], "r²SCAN+rVV10": [3.51, 3.51, -18.2, -11.7, -7.2], "optB88-vdW": [2.9, 2.9, -11.7, -6.3, -2.6], "RPBE": [0.92, 0.92, 9.4, 11.1, 12.2], "log10_prefactor": 19.2}], "Al(CH3)2Cl*": [{"step": "Al(CH3)2Cl* → Al(CH3)2* + Cl*", "values": "as above"}, {"step": "Al(CH3)2Cl* → Al(CH3)Cl* + CH3*", "rev-vdW-DF2": [-0.22, 0.09, 11.9, 12.0, 12.1], "r²SCAN+rVV10": [-0.26, 0.11, 11.6, 11.8, 11.9], "optB88-vdW": [-0.12, 0.11, 11.6, 11.8, 11.9], "RPBE": [-0.16, 0.12, 11.5, 11.7, 11.8], "bonds_at_the_saddle": "Al–C 2.32 Å", "log10_prefactor": 12.8}, {"step": "Al(CH3)2Cl* → Al(CH3)2Cl(g)", "rev-vdW-DF2": [1.94, 1.94, -2.1, 1.4, 3.7], "r²SCAN+rVV10": [2.24, 2.24, -5.3, -1.3, 1.5], "optB88-vdW": [1.89, 1.89, -1.6, 1.8, 4.1], "RPBE": [0.85, 0.85, 9.5, 10.9, 11.9], "log10_prefactor": 18.4}], "H2*": [{"step": "H2* → 2 H*", "values": "as above"}, {"step": "H2* → H2(g)", "values": "as above"}], "tmm*": [{"step": "tmm* → CH2C(CH)CH2* + H*", "rev-vdW-DF2": [0.0, 0.51, 9.1, 9.7, 10.2], "r²SCAN+rVV10": [-0.18, 0.42, 10.1, 10.6, 10.9], "optB88-vdW": [0.09, 0.61, 8.0, 8.9, 9.5], "RPBE": [0.11, 0.62, 7.9, 8.8, 9.4], "bonds_at_the_saddle": "C–H 1.59 Å", "log10_prefactor": 14.2}], "CO*": [{"step": "CO* → C* + O*", "rev-vdW-DF2": [-0.01, 1.72, -5.9, -2.8, -0.6], "r²SCAN+rVV10": [-0.24, 1.76, -6.2, -3.1, -0.8], "optB88-vdW": [0.01, 1.74, -6.1, -3.0, -0.8], "RPBE": [0.45, 2.13, -10.2, -6.3, -3.6], "bonds_at_the_saddle": "C–O 1.71 Å", "log10_prefactor": 12.4}, {"step": "CO* → CO(g)", "values": "as above"}], "CH3*": [{"step": "CH3* → CH2* + H*", "rev-vdW-DF2": [-0.27, 0.3, 10.8, 11.2, 11.5], "r²SCAN+rVV10": [-0.37, 0.31, 10.6, 11.1, 11.4], "optB88-vdW": [-0.24, 0.33, 10.4, 10.9, 11.2], "RPBE": [-0.24, 0.32, 10.6, 11.1, 11.4], "bonds_at_the_saddle": "C–H 1.59 Å", "log10_prefactor": 13.8}, {"step": "CH3* → CH3(g)", "rev-vdW-DF2": [2.2, 2.2, -6.2, -2.2, 0.5], "r²SCAN+rVV10": [2.17, 2.17, -5.8, -1.9, 0.8], "optB88-vdW": [2.08, 2.08, -4.8, -1.1, 1.5], "RPBE": [1.58, 1.58, 0.4, 3.2, 5.2], "log10_prefactor": 17.1}]}, "the_precursor_alone": {"about": "One dose and purge of the precursor on the clean face at 400 °C, in rev-vdW-DF2's simulation.", "gases_given_off_less_taken_up_per_nm2": {"CO(g)": 12, "H2(g)": 12, "Ru(tmm)(CO)3(g)": -4.0}, "left_on_each_nm2": {"CCC*": 5.3, "Al*": 0.15}, "one_of_its_routes": "Ru(tmm)(CO)3(g) → Ru(s) + 4/3 CCC* + 3 CO(g) + 3 H2(g)", "steps": [{"step": "Ru(tmm)(CO)3(g) → Ru(tmm)(CO)3*", "values": "as above"}, {"step": "Ru(tmm)(CO)3* → Ru(tmm)(CO)2* + CO*", "values": "as above"}, {"step": "Ru(tmm)(CO)2* → Ru(tmm)(CO)* + CO*", "values": "as above"}, {"step": "Ru(tmm)(CO)* → Ru(tmm)* + CO*", "values": "as above"}, {"step": "Ru(tmm)* → Ru(CH2C(CH)CH2)* + H*", "values": "as above"}, {"step": "Ru(CH2C(CH)CH2)* → Ru* + CH2C(CH)CH2*", "values": "as above"}, {"step": "CH2C(CH)CH2* → CH2C(C)CH2* + H*", "values": "as above"}, {"step": "CH2C(C)CH2* → CH2C(C)CH* + H*", "values": "as above"}, {"step": "CH2C(C)CH* → CH2CC* + CH*", "values": "as above"}, {"step": "CH2CC* → CHCC* + H*", "values": "as above"}, {"step": "CHCC* → CCC* + H*", "values": "as above"}, {"step": "CO* → CO(g)", "times": "3", "values": "as above"}, {"step": "CH* → C* + H*", "times": "1/3", "values": "as above"}, {"step": "2 CH* → C2H2*", "times": "1/3", "values": "as above"}, {"step": "C2H2* → CHC* + H*", "times": "1/3", "values": "as above"}, {"step": "CHC* → C2* + H*", "times": "1/3", "values": "as above"}, {"step": "C2* + C* → CCC*", "times": "1/3", "values": "as above"}, {"step": "2 H* → H2*, with no saddle by assumption", "times": "3", "values": "as above"}, {"step": "H2* → H2(g)", "times": "3", "values": "as above"}, {"step": "Ru* → Ru(s)", "values": "as above"}]}, "by_thermodynamics": {"about": "Each reactant's most favourable overall reaction by itself or with the film, whatever its rate, among the calculated solids and this network's gases, by rev-vdW-DF2's free energy at 300 °C.", "Ru(tmm)(CO)3": {"reaction": "2 RuAl(s) + Ru(tmm)(CO)3(g) → Al2O3(s) + 3 Ru(s) + 11/2 C(s) + 3/2 CH4(g)", "electronic energy, and free energy at 200, 300 and 400 °C with each gas at 1 bar, in eV": {"rev-vdW-DF2": [-11.11, -10.55, -10.43, -10.3], "r²SCAN+rVV10": [-11.76, -11.2, -11.08, -10.95], "optB88-vdW": [-11.56, -11.0, -10.88, -10.75], "RPBE": [-7.97, -7.41, -7.29, -7.16]}, "agreement": "The functionals agree on the sign at 300 °C, where they differ by up to 3.79 eV, or 38% of its mean size."}, "Al(CH3)2Cl": {"reaction": "4/3 RuAl(s) + Al(CH3)2Cl(g) → 2/3 Ru2Al3(s) + 1/3 AlCl3(s) + 1/2 C(s) + 3/2 CH4(g)", "electronic energy, and free energy at 200, 300 and 400 °C with each gas at 1 bar, in eV": {"rev-vdW-DF2": [-1.63, -1.45, -1.41, -1.38], "r²SCAN+rVV10": [-1.81, -1.62, -1.59, -1.55], "optB88-vdW": [-1.58, -1.39, -1.36, -1.32], "RPBE": [-1.16, -0.98, -0.95, -0.91]}, "agreement": "The functionals agree on the sign at 300 °C, where they differ by up to 0.64 eV, or 48% of its mean size."}, "H2": "none"}, "decomposition_in_the_gas": {"method": "Single points in Gaussian bases in our DFT code, on PBE0-D3(BJ) structures, for the single steps that a search with the learned potential OrbMol-v2 found likeliest. Saddles have transition-state theory's rates, and bonds that break without one a ceiling, from rejoining at every collision. The rates are for 10 Pa of the vapour in 100 Pa of N2, and are forward ones alone, so less is lost where the products rejoin. Surfaces, chains and routes of several steps aren't counted, and can be far faster. Against 5 measured rates of silanes' and aluminium alkyls' eliminations at high pressure, the rates were off by a mean factor of 18.1 in ωB97M-V, 19.8 in PBE0-D3(BJ) and 86.0 in r²SCAN-D4. As free-energy barriers, in ωB97M-V, 8 differences between them of over 0.2 eV (0.68 on average) were 29% off, and 100% had the right sign. So ωB97M-V missed our pass mark (tenfold, with differences under 50% off and 85% right in sign). No transition metal's rate was checked, nor the slowing at low pressure. These rates aren't in the simulation.", "Ru(tmm)(CO)3": {"fastest_at_400_°C": "Ru(tmm)(CO)3 → Ru(tmm)(CO)2 + CO", "log10 of a ceiling on the calculated channels' forward rate per second at 200, 300 and 400 °C": {"ωB97M-V": [-0.9, 2.5, 4.6], "PBE0-D3(BJ)": [-3.2, 0.6, 3.2], "r²SCAN-D4": [-3.7, 0.2, 2.9], "ωB97M(2)": [-2.6, 1.1, 3.6], "CCSD(T)": [-1.5, 2.0, 4.3]}}, "Al(CH3)2Cl": {"fastest_at_400_°C": "Al(CH3)2Cl → Al(CH3)Cl + CH3", "doubts": ["Some of these results are doubtful; see the notes after them."], "log10 of a ceiling on the calculated channels' forward rate per second at 200, 300 and 400 °C": {"ωB97M-V": [-21.8, -14.8, -9.9], "PBE0-D3(BJ)": [-19.4, -12.7, -8.2], "r²SCAN-D4": [-18.0, -11.5, -7.2], "ωB97M(2)": [-21.3, -14.4, -9.6], "CCSD(T)": [-20.6, -13.8, -9.1]}, "notes_on_the_results": {"doubts": ["The splitting of Al2(CH3)4Cl2 isn't counted as decomposition. In ωB97M-V, 0.942% of the formula units in 10 Pa are single Al(CH3)2Cl at 100 °C, and 100% at 400 °C. The total lacks their reactions with each other, and the oligomers' own channels."]}}, "H2": {"fastest_at_400_°C": "H2 → 2 H", "log10 of a ceiling on the calculated channels' forward rate per second at 200, 300 and 400 °C": {"ωB97M-V": [-39.8, -31.6, -25.8], "PBE0-D3(BJ)": [-38.0, -30.1, -24.5], "r²SCAN-D4": [-39.4, -31.3, -25.6], "ωB97M(2)": [-39.8, -31.6, -25.8], "CCSD(T)": [-40.2, -31.9, -26.1]}}}}, "simulated_growth": {"about": "Simulated every 25 °C. Growth is the metal's atoms a nm² in the last cycle, and counts from 0.15. It's unlimited, as in chemical vapour deposition, if it's over 30 or if a dose of the precursor by itself still deposits over a quarter as much after 200 to 1,900 s of it, on the shared steps, which lack any traps or routes that this cycle's add. That deposit may then still be changing, by tenfold or more. What one reactant deposits otherwise is named at about that share, and etching is a net loss of the metal. Such rates assume an endless supply of gas. Self-limited growth needn't be saturated, since the cycle may clear the residues that stop a reactant by itself. A window is where growth is self-limited, the metal's share of the deposit is within 9 at.% of the film's, the precursor doesn't go on depositing with its residues, and no foreign solid is named. One is named only if it's favoured at the end of every dose (in unlimited growth, of the precursor's), among the elements and the incomplete set of compounds, nearly all binary, that were calculated. The face also has to hold over one atom a nm² of each of its foreign elements, even if only in whole ligands, so a solid may be favoured within a window too. Of several, the one that gains most for each of its atoms is named, though another may be more stable. Where the cycles swing, and no solid passes that test in all of them, one that passes it in over half of them is named. All four functionals put every checked deposition from a halide, a carbonyl or RuO4 too far uphill, by about half of its enthalpy's mean size, so a lack of growth, or etching, may be false even where they agree.", "doubt": "The precursor's carbon has no sink in the model's main runs, so any that stays shuts the face, and limits the growth by assumption. A lack of deposition by the precursor alone, or a window's upper end, is therefore no sign that it's stable. In the other limit, if its carbon can also become graphite with no barrier, which may be too easy, the precursor alone first goes on depositing at 150 °C in rev-vdW-DF2. Only bare C atoms and chains become graphite, so any other fragments can jam the face, and delay that by over 100 K. In rev-vdW-DF2 at 250 and 300 to 350 °C a dose converts or removes nearly all of the main solid in the one layer within reach, so with a deeper reach it might go on. Whether rev-vdW-DF2 has a window rests on which adsorbates are assumed to crowd each other.", "rev-vdW-DF2": {"outcomes": {"50 to 125 °C": "no growth of RuAl, with solid Al2O3 favoured", "150 to 175 °C": "no growth of RuAl", "200 °C": "no growth of RuAl, with solid C favoured", "225 °C": "self-limited growth, off the film's composition, with solid C favoured", "275 °C": "self-limited growth, off the film's composition, with solid C favoured", "300 °C": "self-limited growth, off the film's composition, with solid C favoured; a dose converts or removes nearly all of the main solid within reach, so the amounts may depend on that assumed depth", "325 to 350 °C": "self-limited growth, off the film's composition; a dose converts or removes nearly all of the main solid within reach, so the amounts may depend on that assumed depth", "375 to 650 °C": "self-limited growth"}, "°C": [100, 150, 200, 250, 300, 350, 400], "Ru in a cycle": [0.014, 0.021, 0.1, 2.4, 3.1, 3.5, 3.6], "Al in a cycle": [0.014, 0.035, 0.21, 4.7, 6.3, 7.1, 3.1], "Ru from the precursor alone, with no sink for its carbon": [0.011, 0, 0, 0, 0, 0, 0], "Ru from the precursor alone, if its residues can form solids, and its carbon graphite, with no barrier": [0.015, 0.33, 9.9, 170, 1400, 7600, 36000], "still_changing_in_the_last_cycle": "75 to 100 and 175 °C", "earlier_cycles_that_did_grow_where_the_last_doesn't,_if_ten_or_more": {"125 °C": 14}, "C left in broken ligands by its first dose": [6.3, 6.4, 16, 16, 16, 16, 16], "at_200_°C_where_the_cycles_give_no_growth": {"left_on_each_nm2": {"Al*": 8.1, "AlCl*": 5.6, "CCC*": 4.6}, "most_limiting_step": "CH2CCH* → CH2C* + CH*, in the dose and purge of H2. Its barrier on the bare face is 0.94 eV. Made ten times faster both ways, it raises the growth a few cycles later from 0.1 to 0.27, the most of 38 tried that pile up no residue. Over the last 20 of 200 more cycles the mean growth is 0.27 with that haste, and 0.1 without."}}, "r²SCAN+rVV10": {"outcomes": {"50 to 150 °C": "no growth of RuAl, with solid Al2O3 favoured", "175 to 225 °C": "no growth of RuAl", "250 to 275 °C": "self-limited growth, off the film's composition, with solid C favoured", "300 °C": "self-limited growth, off the film's composition; a dose converts or removes nearly all of the main solid within reach, so the amounts may depend on that assumed depth", "325 °C": "self-limited growth, off the film's composition", "350 to 650 °C": "self-limited growth"}, "°C": [100, 150, 200, 250, 300, 350, 400], "Ru in a cycle": [0.0056, 0.094, 0.043, 0.28, 2.6, 3.6, 3.6], "Al in a cycle": [0.0058, 0.097, 0.086, 0.55, 5.2, 3.6, 3.0], "Ru from the precursor alone, with no sink for its carbon": [0, 0.015, 0, 0, 0, 0, 0], "Ru from the precursor alone, if its residues can form solids, and its carbon graphite, with no barrier": [0.018, 0.19, 2.1, 41, 550, 4300, 19000], "still_changing_in_the_last_cycle": "100 and 175 to 225 °C", "earlier_cycles_that_did_grow_where_the_last_doesn't,_if_ten_or_more": {"150 °C": 11}, "C left in broken ligands by its first dose": [6.8, 6.5, 9.1, 16, 16, 16, 16], "at_225_°C_where_the_cycles_give_no_growth": {"left_on_each_nm2": {"Al*": 7.9, "H*": 6.2, "CCC*": 4.5, "AlH2Cl*": 3.8}, "most_limiting_step": "CH2CCH* → CH2C* + CH*, in the dose and purge of H2. Its barrier on the bare face is 0.91 eV. Made ten times faster both ways, it raises the growth a few cycles later from 0.061 to 0.13, the most of 39 tried that pile up no residue. Over the last 20 of 200 more cycles the mean growth is 0.14 with that haste, and 0.061 without."}}, "optB88-vdW": {"outcomes": {"50 °C": "no growth of RuAl, with solid Al2O3 favoured", "75 °C": "no growth of RuAl", "100 to 125 °C": "no growth of RuAl, with solid Al2O3 favoured", "150 °C": "no growth of RuAl", "175 °C": "no growth of RuAl, with solid C favoured", "200 to 225 °C": "self-limited growth, off the film's composition, with solid C favoured", "250 to 300 °C": "self-limited growth, off the film's composition, with solid C favoured; a dose converts or removes nearly all of the main solid within reach, so the amounts may depend on that assumed depth", "325 °C": "self-limited growth, off the film's composition; a dose converts or removes nearly all of the main solid within reach, so the amounts may depend on that assumed depth", "350 °C": "self-limited growth; a dose converts or removes nearly all of the main solid within reach, so the amounts may depend on that assumed depth", "375 to 400 °C": "self-limited growth", "425 to 650 °C": "self-limited growth, with solid C favoured"}, "°C": [100, 150, 200, 250, 300, 350, 400], "Ru in a cycle": [0.016, 0.027, 0.33, 2.9, 3.3, 3.8, 3.7], "Al in a cycle": [0, 0.021, 0.55, 5.1, 6.7, 5.0, 4.0], "Ru from the precursor alone, with no sink for its carbon": [0, 0, 0, 0, 0, 0, 0], "Ru from the precursor alone, if its residues can form solids, and its carbon graphite, with no barrier": [0.0054, 0.37, 11, 150, 1400, 10000, 40000], "still_changing_in_the_last_cycle": "100 to 150 °C", "earlier_cycles_that_did_grow_where_the_last_doesn't,_if_ten_or_more": {"125 °C": 20}, "where_the_layer_swings_from_cycle_to_cycle_so_that_the_last_ones'_mean_is_given": "225 °C", "C left in broken ligands by its first dose": [5.4, 6.8, 16, 16, 16, 16, 16], "at_175_°C_where_the_cycles_give_no_growth": {"left_on_each_nm2": {"Al*": 7.9, "AlCl*": 4.0, "CCC*": 3.8, "Al(CH3)*": 2.7}, "most_limiting_step": "CH3CHCH2* → CH3CHCH2(g), in the dose and purge of H2. Its barrier on the bare face is 1.27 eV. Made ten times faster both ways, it raises the growth a few cycles later from 0.096 to 0.26, the most of 35 tried that pile up no residue. Over the last 20 of 200 more cycles the mean growth is 0.26 with that haste, and 0.096 without."}}, "RPBE": {"outcomes": {"50 °C": "no growth of RuAl, with solid C favoured", "75 to 100 °C": "no growth of RuAl, with solid Al2O3 favoured", "125 to 200 °C": "self-limited growth, with solid C favoured", "225 to 450 °C": "self-limited growth, off the film's composition, with solid C favoured", "475 to 575 °C": "self-limited growth, off the film's composition", "600 to 650 °C": "self-limited growth, off the film's composition; a dose converts or removes nearly all of the main solid within reach, so the amounts may depend on that assumed depth"}, "°C": [100, 150, 200, 250, 300, 350, 400], "Ru in a cycle": [0.084, 0.54, 0.38, 0.28], "Al in a cycle": [0.084, 0.75, 0.57], "Ru from the precursor alone, with no sink for its carbon": [0.017, 0, 0, 0, 0.0062, 0.0097, 0], "Ru from the precursor alone, if its residues can form solids, and its carbon graphite, with no barrier": [0.021, 0.26, 1.2, 7.1, 44, 220, 910], "still_changing_in_the_last_cycle": "100 °C", "earlier_cycles_that_did_grow_where_the_last_doesn't,_if_ten_or_more": {"100 °C": 11}, "C left in broken ligands by its first dose": [5.1, 5.4, 6.4, 8.5, 6.3, 4.8, 4.5], "at_100_°C_where_the_cycles_give_no_growth": {"left_on_each_nm2": {"CO*": 6.5, "AlCl*": 3.7, "AlHCl*": 3.1}, "most_limiting_step": "CO* → CO(g), in the dose and purge of Al(CH3)2Cl. Its barrier on the bare face is 1.90 eV. Made ten times faster both ways, it raises the growth a few cycles later from 0.086 to 0.25, the most of 28 tried that pile up no residue. Over the last 20 of 200 more cycles the mean growth is 0.21 with that haste, and 0.089 without."}}, "rev-vdW-DF2, if every adsorbate crowds every other": {"50 to 125 °C": "no growth of RuAl, with solid Al2O3 favoured", "150 to 175 °C": "self-limited growth, with solid Al2O3 favoured", "200 to 400 °C": "self-limited growth, off the film's composition", "425 °C": "self-limited growth, off the film's composition, with solid C favoured", "450 to 650 °C": "self-limited growth, off the film's composition"}, "rev-vdW-DF2, if a metal atom can join or leave the film with one halogen, as at a kink": {"50 to 125 °C": "no growth of RuAl, with solid Al2O3 favoured", "150 to 175 °C": "no growth of RuAl", "200 °C": "no growth of RuAl, with solid C favoured", "225 °C": "self-limited growth, off the film's composition, with solid C favoured", "250 °C": "self-limited growth, off the film's composition, with solid C favoured; a dose converts or removes nearly all of the main solid within reach, so the amounts may depend on that assumed depth", "275 °C": "self-limited growth, off the film's composition, with solid C favoured", "300 °C": "self-limited growth, off the film's composition, with solid C favoured; a dose converts or removes nearly all of the main solid within reach, so the amounts may depend on that assumed depth", "325 to 350 °C": "self-limited growth, off the film's composition; a dose converts or removes nearly all of the main solid within reach, so the amounts may depend on that assumed depth", "375 to 650 °C": "self-limited growth"}}, "one_simulated_cycle": {"about": "Cycle 35 of rev-vdW-DF2's simulation at 400 °C, on each nm². Only the largest amounts are given.", "doses": [{"dose": "Ru(tmm)(CO)3", "gases_given_off_less_taken_up": {"CO(g)": 11, "H2(g)": 11, "Ru(tmm)(CO)3(g)": -3.6}, "left_after_its_purge": {"CCC*": 5.3, "Al*": 0.14}, "change_in_solids": {"Ru(s)": 3.6}}, {"dose": "Al(CH3)2Cl", "gases_given_off_less_taken_up": {"Al(CH3)2Cl(g)": -7.0, "Al(CH3)Cl2(g)": 3.3, "CH3(g)": 1.8, "H2(g)": 0.81, "Al(CH3)3(g)": 0.27, "C2H2(g)": 0.22, "AlCl3(g)": 0.15}, "left_after_its_purge": {"CCC*": 5.3, "Al(CH3)2*": 3.7, "Al*": 0.14}, "change_in_solids": {"Ru(s)": 0.4, "RuAl(s)": -0.4}}, {"dose": "H2", "gases_given_off_less_taken_up": {"H2(g)": -15, "CH4(g)": 4.8, "C2H4(g)": 4.7, "CH3CCH(g)": 1.5, "CH3CHCH2(g)": 1.0, "Al(CH3)3(g)": 0.17, "C2H2(g)": 0.018}, "left_after_its_purge": {"C*": 1.2, "Al*": 0.15}, "change_in_solids": {"Ru(s)": -3.5, "RuAl(s)": 3.5}}]}, "simulated_window_up_to_400_°C": {"rev-vdW-DF2": "375 to 400 °C", "r²SCAN+rVV10": "350 to 400 °C", "optB88-vdW": "350 to 400 °C", "RPBE": "none", "agreement": "The functionals disagree on whether there is one.", "rev-vdW-DF2, if every adsorbate crowds every other": "none", "rev-vdW-DF2, if a metal atom can join or leave the film with one halogen, as at a kink": "375 to 400 °C", "what the precursor's own deposition leaves of each window if its carbon can also become graphite with no barrier": {"rev-vdW-DF2": "none", "r²SCAN+rVV10": "none", "optB88-vdW": "none"}, "caveat": "Within rev-vdW-DF2's window, a long dose of the precursor by itself favours solid C. It might go on decomposing on that solid, which the model can't show, so a real window may end far lower.", "solids_within_a_cycle": "At 400 °C rev-vdW-DF2 favours solid C after Ru(tmm)(CO)3, by 1.08 eV an atom; and C after Al(CH3)2Cl, by 2.28 eV an atom. The model keeps such atoms on top, for another dose to remove, so a real film may be less pure, or that solid.", "self-limited growth, without the window's other conditions": {"rev-vdW-DF2": "225 to 400 °C", "r²SCAN+rVV10": "250 to 400 °C", "optB88-vdW": "200 to 400 °C", "RPBE": "125 to 400 °C"}}}